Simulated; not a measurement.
{"formula": "Ca2PdGa10", "space_group": "I4/mmm", "property": "Bader charges", "method": {"name": "r²SCAN, with Bader's analysis of the density", "program": "our DFT code", "known_error": "In our tests on over 100 crystals, our DFT code's and VASP's mean charges of an element differed by 0.01 e in the median, and by about 0.3 e at most, in perchlorates, where our DFT code's match a calculation with all the electrons."}, "notes": ["Sites are numbered by element in the order of the structure's list, and are given only where an element's atoms differ by 0.05 e or more.", "A Bader charge is not an oxidation state: in a salt it's usually smaller, and in an alloy it also counts how the atoms share the space.", "Our own script averages the atoms' charges, and gives any maximum of the density on a bond between two like atoms of a non-metal or metalloid to those atoms.", "Electrons between the atoms, as in an electride, count as an atom's unless the density has a maximum there."], "values": {"mean_charges_e": {"Ca": 1.4, "Pd": -0.96, "Ga": -0.18}, "charges_of_unlike_sites_e": {"Ga1": -0.16, "Ga2": -0.45, "Ga3": -0.58, "Ga4": 0.13}, "mean_basin_volumes_Å3": {"Ca": 14.8, "Pd": 20.1, "Ga": 20.0}}, "structure": {"cell": {"a": 4.286, "c": 27.15}, "sites": [["Ca", "4e", 0, 0, 0.1443], ["Pd", "2a", 0, 0, 0], ["Ga", "4d", 0, 0.5, 0.25], ["Ga", "4e", 0, 0, 0.3042], ["Ga", "4e", 0, 0, 0.3941], ["Ga", "8g", 0, 0.5, 0.0517]], "relaxed_in": "r²SCAN", "starting_structure": "a calculated one, made by putting other elements into a structure from the Materials Project or the Crystallography Open Database and relaxing it with the learned potential PET-OMat"}, "ground_state": {"method": "r²SCAN", "program": "our DFT code", "energy_above_hull_meV_per_atom": 0, "magnetic_order": "none"}, "run_times": {"this_property": ["Our DFT code, r²SCAN single point with Bader charges (13 atoms, 400 k-points): 37 s on 4 vCPUs (AMD EPYC)."]}}